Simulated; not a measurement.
{"material": "amorphous SiO₂/largely crystalline HfO₂ with an oxide layer of 75% Mg and 25% Sc", "family": "dipole layers between amorphous silica and largely crystalline hafnia", "design": {"dopant": "Mg", "codopant": "Sc", "share": 25}, "added_cations_1e14_per_cm2": {"Mg": 5.44, "Sc": 1.81}, "method": "Learned potentials made this structure. NEP89 quenched the two films, and PET-MAD relaxed them, and then, with every mass set to 25 u, melted the middle of the stack at 5000 K, held it at 3200 K for 4.5 ps, cooled it to 1400 K in 9 ps and then to 100 K, and relaxed it. r²SCAN at 500 eV (PAW, Γ point, dipole correction) then relaxed it for up to 12 steps, towards 0.12 eV/Å. Atoms tagged 0 stayed where the potentials put them, and those tagged 2 moved as one body. The undoped stacks' and crystalline oxides' values were calculated beforehand in the DFT code, with the same PAW files. A threshold shift is the vacuum step of a blank, which is the same stack with a layer of HfO₂, less this stack's.", "check_against_measurements": "This method missed its check: for six elements, differences between mean shifts were 0.32 V off, where 0.25 was allowed and predicting no change gives 0.44. That supports a large change's direction, and not its size. The other quantities are unchecked. Measured with Sc alone, in other stacks: −0.05 V for a whole film of its oxide, with fixed charge taken out (Adachi et al., ECS Transactions 11(4), 157, 2007).", "limits": "There is no silicon channel, gate metal or fixed charge, and the layer was put at the interface by hand. The potentials have no explicit long-range electrostatics. PET-MAD's energies favour large dipoles more than r²SCAN's do, so it probably exaggerates differences between layers. The slab's free faces can set its gap. The melt's height is fixed by an assumed volume for each oxide, which the added thickness mostly repeats.", "note": "This is one small glass. Its step scatters from glass to glass by 0.6 to 1.2 V, depending on the layer, so only the mean of many is a prediction. A state's shares are as the DFT code divides it among the atoms, and another division would give other shares.", "zero_of_the_shifts": "The blank only adds HfO₂ to HfO₂, which should shift nothing, yet its vacuum step lies 0.26 ± 0.05 V from that of the stack with no layer, for an unknown cause. So the zero of these shifts is unsure by about that much, and those from the blank were mostly more negative than the measured ones.", "threshold_shift_of_all_cells_V": {"mean": -0.385, "standard_error": 0.079, "cells": 128, "mean_from_the_stack_with_no_layer": -0.121}, "r2SCAN": {"vacuum_step_hafnia_less_silica_eV": -0.826, "slab_gap_eV": 4.448, "highest_filled_state_shares": {"O": 0.94, "Si": 0.01, "Hf": 0.02, "Mg": 0.0, "Sc": 0.03}, "lowest_empty_state_shares": {"O": 0.5, "Si": 0.06, "Hf": 0.37, "Mg": 0.06, "Sc": 0.01}, "threshold_shift_V": -0.95, "largest_force_left_eV_per_angstrom": 0.107, "dopants": {"Mg": {"effective_coordination_number": 4.47, "oxygen_bond_angstrom": 2.027, "share_of_its_oxygens_on_Si": 0.58, "share_of_its_oxygens_on_Hf": 0.71}, "Sc": {"effective_coordination_number": 4.28, "oxygen_bond_angstrom": 2.051, "share_of_its_oxygens_on_Si": 0.22, "share_of_its_oxygens_on_Hf": 0.67}}, "Si_O_Si_bridges": 42, "oxygens_on_one_Si": 13, "O_O_bonds": 0}, "structure_from_the_learned_potentials": {"cell_angstrom": [10.5, 10.5, 29.0], "elements": "O O Si O Si Si Si O O O O Si O O O O O O O Si O Si O Si O Si Si O O Si O Si O O O O O Si O O Si O Si Si O O Si O O O O Si Si O O O Si O Si O O O O O O O O Si O Si Si O O O O O Hf O O Hf Hf Hf O O Hf O O O O O Hf O O Hf Hf Hf Hf O O O O O Hf O Hf O O O Hf O O O O O O O Hf Hf Hf Hf Hf O Hf Hf O O O O O O Hf O O Hf O O O Hf O O Hf O O O Mg O Mg Sc O O Mg Mg O O Sc O Mg O Mg O O", "tags": "10101110010010010110101010010010010000111011101000000100111001110110001011212111111121122221121212111121122121122222111111212111111121111221111111111111111111111", "positions_angstrom": [[3.602, 1.226, 10.208], [4.858, 1.587, 7.892], [4.961, 6.868, 9.77], [4.294, 5.002, 6.97], [8.008, 0.22, 15.277], [3.228, 1.351, 11.765], [2.456, 8.296, 14.065], [9.667, 4.363, 6.374], [8.791, 8.791, 8.518], [1.595, 1.632, 11.807], [9.619, 6.216, 8.038], [8.195, 3.984, 6.995], [4.14, 2.484, 12.434], [8.882, 0.385, 5.423], [7.023, 5.058, 6.639], [10.163, 3.312, 10.567], [2.601, 3.229, 6.158], [10.193, 6.985, 13.027], [7.826, 2.05, 10.85], [2.325, 1.642, 6.259], [2.748, 7.292, 12.835], [7.65, 1.052, 6.269], [1.812, 7.776, 15.475], [9.894, 7.629, 8.774], [5.818, 9.336, 13.015], [5.708, 5.776, 7.227], [1.197, 8.036, 6.498], [7.787, 7.698, 12.262], [0.794, 8.129, 8.095], [0.125, 5.529, 6.944], [5.756, 7.991, 10.64], [8.999, 10.402, 8.523], [2.305, 1.253, 7.862], [9.002, 3.634, 14.63], [0.942, 1.291, 5.516], [7.701, 0.554, 7.821], [5.988, 5.991, 8.814], [3.509, 1.893, 8.769], [7.297, 10.124, 11.107], [4.027, 6.05, 10.814], [3.714, 6.024, 12.395], [0.524, 9.231, 5.646], [6.628, 8.797, 11.736], [4.582, 10.101, 13.774], [9.596, 1.51, 12.353], [8.339, 3.732, 8.592], [0.305, 2.64, 11.902], [3.242, 3.494, 8.778], [4.696, 9.592, 7.335], [5.389, 7.23, 6.565], [7.774, 2.646, 6.216], [4.857, 0.524, 6.634], [4.173, 8.086, 7.242], [7.943, 4.442, 11.493], [3.883, 7.493, 8.736], [3.593, 0.827, 5.65], [8.503, 3.489, 10.272], [7.106, 6.479, 15.044], [9.473, 7.891, 11.921], [1.544, 5.079, 7.604], [6.196, 0.616, 5.735], [9.56, 9.55, 12.024], [5.114, 5.712, 13.146], [9.889, 7.434, 10.402], [0.556, 6.672, 5.877], [9.539, 0.455, 9.909], [2.848, 4.807, 12.996], [10.387, 0.167, 6.003], [2.803, 8.039, 6.382], [2.924, 4.26, 7.373], [8.644, 0.554, 11.226], [10.269, 0.291, 7.613], [5.029, 2.787, 20.303], [8.454, 0.972, 20.842], [6.093, 4.533, 21.753], [4.559, 0.84, 14.775], [1.818, 6.28, 22.73], [4.968, 6.29, 20.311], [8.141, 1.012, 16.723], [1.094, 6.166, 19.32], [4.535, 3.731, 13.877], [0.293, 3.122, 15.497], [0.598, 1.128, 15.135], [8.476, 7.962, 20.751], [9.503, 1.031, 22.508], [5.367, 0.95, 17.493], [7.741, 2.795, 19.221], [6.091, 1.033, 21.761], [8.289, 2.781, 22.855], [3.148, 8.031, 22.692], [6.981, 6.286, 21.135], [1.4, 4.778, 15.429], [3.029, 4.32, 18.897], [1.818, 9.777, 22.734], [4.088, 8.055, 20.837], [6.982, 2.782, 21.136], [0.743, 9.73, 15.864], [8.287, 6.275, 22.85], [5.324, 8.198, 17.397], [7.338, 6.256, 19.011], [9.807, 6.266, 18.291], [7.702, 9.783, 19.089], [9.505, 4.532, 22.495], [10.365, 9.362, 17.585], [2.882, 4.642, 16.876], [3.144, 1.029, 22.681], [0.067, 2.773, 21.792], [3.114, 8.314, 18.95], [6.982, 9.783, 21.138], [8.487, 4.685, 20.759], [4.387, 6.027, 16.538], [8.287, 9.777, 22.861], [0.066, 6.279, 21.794], [0.065, 9.777, 21.803], [6.091, 8.033, 21.762], [0.778, 4.526, 23.568], [4.081, 4.517, 20.826], [4.096, 1.036, 20.829], [3.388, 7.851, 17.036], [7.675, 3.008, 15.912], [6.479, 6.472, 16.938], [6.837, 9.644, 15.44], [9.504, 8.031, 22.504], [9.051, 8.083, 18.746], [3.146, 4.533, 22.68], [2.512, 6.258, 20.842], [4.032, 3.327, 15.754], [2.544, 9.815, 20.878], [0.32, 1.02, 19.112], [7.134, 4.521, 17.098], [1.581, 9.851, 19.016], [5.062, 9.785, 20.262], [0.778, 1.031, 23.577], [8.678, 4.528, 18.68], [2.451, 9.936, 16.961], [9.473, 3.303, 17.063], [0.291, 4.244, 19.343], [1.817, 2.778, 22.728], [0.777, 8.026, 23.575], [2.043, 6.39, 17.612], [1.529, 2.635, 19.104], [0.518, 8.113, 19.627], [6.508, 3.722, 14.13], [2.562, 2.778, 20.888], [0.967, 5.472, 13.533], [7.959, 7.95, 17.048], [7.928, 2.872, 12.938], [6.445, 9.845, 17.476], [1.837, 2.757, 17.081], [3.901, 8.831, 14.612], [7.093, 5.646, 13.246], [8.784, 1.101, 18.866], [0.495, 3.572, 13.174], [9.3, 9.73, 14.874], [3.761, 1.316, 16.65], [1.42, 9.474, 13.801], [0.049, 0.135, 13.315], [7.69, 1.401, 14.265], [8.085, 8.1, 15.071], [3.587, 10.451, 12.499], [2.969, 1.045, 18.999]]}, "structure_after_r2SCAN": {"cell_angstrom": [10.5, 10.5, 29.0], "elements": "O O Si O Si Si Si O O O O Si O O O O O O O Si O Si O Si O Si Si O O Si O Si O O O O O Si O O Si O Si Si O O Si O O O O Si Si O O O Si O Si O O O O O O O O Si O Si Si O O O O O Hf O O Hf Hf Hf O O Hf O O O O O Hf O O Hf Hf Hf Hf O O O O O Hf O Hf O O O Hf O O O O O O O Hf Hf Hf Hf Hf O Hf Hf O O O O O O Hf O O Hf O O O Hf O O Hf O O O Mg O Mg Sc O O Mg Mg O O Sc O Mg O Mg O O", "tags": "10101110010010010110101010010010010000111011101000000100111001110110001011212111111121122221121212111121122121122222111111212111111121111221111111111111111111111", "positions_angstrom": [[3.584, 1.203, 10.19], [4.858, 1.587, 7.892], [4.944, 6.836, 9.75], [4.294, 5.002, 6.97], [7.929, 0.156, 15.089], [3.175, 1.295, 11.739], [2.412, 8.266, 13.887], [9.667, 4.363, 6.374], [8.791, 8.791, 8.518], [1.528, 1.536, 11.759], [9.619, 6.216, 8.038], [8.195, 3.984, 6.995], [4.017, 2.469, 12.419], [8.882, 0.385, 5.423], [7.023, 5.058, 6.639], [10.141, 3.303, 10.516], [2.601, 3.229, 6.158], [10.161, 7.019, 13.007], [7.79, 2.047, 10.798], [2.325, 1.642, 6.259], [2.767, 7.344, 12.617], [7.65, 1.052, 6.269], [1.725, 7.695, 15.254], [9.894, 7.629, 8.774], [5.771, 9.28, 12.94], [5.708, 5.776, 7.227], [1.197, 8.036, 6.498], [7.782, 7.713, 12.193], [0.794, 8.129, 8.095], [0.125, 5.529, 6.944], [5.729, 7.956, 10.612], [8.999, 10.402, 8.523], [2.305, 1.253, 7.862], [8.936, 3.554, 14.452], [0.942, 1.291, 5.516], [7.701, 0.554, 7.821], [5.988, 5.991, 8.814], [3.509, 1.893, 8.769], [7.259, 10.12, 11.049], [3.999, 5.954, 10.712], [3.689, 6.023, 12.291], [0.524, 9.231, 5.646], [6.604, 8.785, 11.676], [4.551, 10.034, 13.722], [9.548, 1.518, 12.298], [8.339, 3.732, 8.592], [0.275, 2.604, 11.836], [3.242, 3.494, 8.778], [4.696, 9.592, 7.335], [5.389, 7.23, 6.565], [7.774, 2.646, 6.216], [4.857, 0.524, 6.634], [4.173, 8.086, 7.242], [7.915, 4.444, 11.44], [3.883, 7.493, 8.736], [3.593, 0.827, 5.65], [8.484, 3.481, 10.24], [7.074, 6.413, 14.854], [9.455, 7.912, 11.881], [1.544, 5.079, 7.604], [6.196, 0.616, 5.735], [9.53, 9.566, 11.943], [5.094, 5.709, 13.018], [9.909, 7.42, 10.388], [0.556, 6.672, 5.877], [9.53, 0.483, 9.891], [2.797, 4.865, 12.961], [10.387, 0.167, 6.003], [2.803, 8.039, 6.382], [2.924, 4.26, 7.373], [8.605, 0.545, 11.192], [10.269, 0.291, 7.613], [4.95, 2.744, 20.076], [8.36, 0.94, 20.612], [6.005, 4.492, 21.52], [4.484, 0.749, 14.732], [1.73, 6.239, 22.496], [4.886, 6.25, 20.075], [8.062, 0.946, 16.533], [1.002, 6.147, 19.115], [4.467, 3.756, 13.8], [0.233, 3.066, 15.343], [0.554, 1.076, 14.977], [8.388, 7.91, 20.521], [9.416, 0.99, 22.274], [5.31, 0.908, 17.376], [7.652, 2.757, 18.989], [6.004, 0.992, 21.527], [8.202, 2.74, 22.621], [3.06, 7.99, 22.458], [6.893, 6.245, 20.901], [1.296, 4.749, 15.321], [2.975, 4.252, 18.697], [1.731, 9.736, 22.5], [4.006, 8.014, 20.61], [6.894, 2.741, 20.902], [0.665, 9.662, 15.673], [8.2, 6.234, 22.617], [5.261, 8.143, 17.187], [7.246, 6.203, 18.785], [9.727, 6.232, 18.076], [7.631, 9.735, 18.881], [9.417, 4.491, 22.261], [10.284, 9.325, 17.39], [2.813, 4.608, 16.714], [3.056, 0.988, 22.447], [-0.021, 2.732, 21.558], [3.051, 8.286, 18.729], [6.894, 9.742, 20.905], [8.399, 4.64, 20.529], [4.317, 5.977, 16.301], [8.199, 9.736, 22.627], [-0.022, 6.238, 21.561], [-0.022, 9.736, 21.57], [6.003, 7.992, 21.528], [0.691, 4.485, 23.334], [4.002, 4.477, 20.605], [4.018, 0.995, 20.606], [3.335, 7.814, 16.816], [7.607, 2.945, 15.747], [6.408, 6.425, 16.725], [6.766, 9.577, 15.257], [9.416, 7.99, 22.27], [8.974, 8.05, 18.522], [3.058, 4.492, 22.446], [2.436, 6.217, 20.615], [3.989, 3.28, 15.641], [2.469, 9.782, 20.653], [0.246, 0.976, 18.92], [7.071, 4.48, 16.885], [1.508, 9.804, 18.801], [4.985, 9.743, 20.029], [0.69, 0.99, 23.343], [8.6, 4.494, 18.464], [2.363, 9.878, 16.767], [9.392, 3.232, 16.885], [0.215, 4.214, 19.136], [1.729, 2.737, 22.494], [0.689, 7.985, 23.342], [1.994, 6.361, 17.435], [1.433, 2.596, 18.914], [0.435, 8.08, 19.429], [6.437, 3.679, 13.989], [2.489, 2.726, 20.669], [0.899, 5.469, 13.486], [7.896, 7.902, 16.833], [7.842, 2.824, 12.824], [6.368, 9.802, 17.286], [1.753, 2.715, 16.896], [3.849, 8.744, 14.522], [7.062, 5.562, 13.088], [8.707, 1.06, 18.643], [0.516, 3.541, 13.091], [9.236, 9.697, 14.689], [3.671, 1.277, 16.579], [1.405, 9.459, 13.626], [0.076, 0.158, 13.178], [7.577, 1.329, 14.08], [8.032, 8.04, 14.863], [3.57, 10.397, 12.437], [2.894, 1.013, 18.76]]}, "run_times": ["melt and quench of 2 cells with the learned potential PET-MAD, 64 runs (161 atoms): 1,972 to 5,791 s each on 4 vCPUs (AMD EPYC, Intel Xeon).", "r²SCAN relaxation, 128 runs (161 atoms): 85 to 767 s each on 16 vCPUs (AMD EPYC, Intel Xeon).", "HSE06 single point, 4 runs (161 atoms): 411 to 1,130 s each on 16 vCPUs (AMD EPYC, Intel Xeon)."]}